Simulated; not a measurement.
{"formula": "Pr2Te4O11", "space_group": "C2/c", "property": "formation and cohesive energy", "units": {"formation energy": "eV per atom"}, "notes": ["The measured volume is a single paper's, mostly at room temperature, and other papers' can differ from it by 1 or 2%.", "These energies are for 0 K, without zero-point motion, and without spin–orbit coupling unless their method names it.", "The starting structure is a measured one from the Crystallography Open Database, with 34 atoms in the primitive cell.", "Our PAW files hold the 4f electrons of Pr in the core, as those of a trivalent ion, so its 4f moments and levels are left out unless a method treats that shell by name.", "A method without structure_from relaxed the crystal itself. Its time sums all of its runs on this crystal, with any search of magnetic orders. A method with structure_from starts from that ground state, whose runs its time leaves out, and so does one with relaxed_again_from, which then relaxes the crystal by its own method. Runs on elements and free atoms, which many crystals share, are mostly left out too. Machines differ, so like runs' times can differ severalfold. K-points are counted before symmetry."], "calculated": {"the local density approximation": [{"method": "LDA", "program": "our DFT code", "notes": ["Its PAW files were made for PBE, and in tests two programs' LDA formation energies typically differed by 0.01 eV per atom, and by 0.02 in oxides."], "values": {"formation energy": -2.074}, "volume_above_measured_percent": -4.4, "vCPU_hours": 0.63, "longest_run": "Our DFT code, LDA relaxation (34 atoms, 25 k-points, 10 steps): 53 s on 16 vCPUs (AMD EPYC)"}], "GGAs": [{"method": "BLYP", "program": "our DFT code", "values": {"formation energy": -1.8}, "volume_above_measured_percent": 14.6, "vCPU_hours": 0.97, "longest_run": "Our DFT code, BLYP relaxation (34 atoms, 25 k-points, 13 steps): 2.1 min on 16 vCPUs (Intel Xeon)"}, {"method": "PBE", "program": "VASP 6.6.1", "values": {"formation energy": -1.791}, "volume_above_measured_percent": 7.0}, {"method": "PBE", "program": "our DFT code", "values": {"formation energy": -1.771}, "volume_above_measured_percent": 7.5, "vCPU_hours": 0.79, "longest_run": "Our DFT code, PBE relaxation (34 atoms, 25 k-points, 10 steps): 75 s on 16 vCPUs (Intel Xeon)"}, {"method": "PBEsol", "program": "our DFT code", "values": {"formation energy": -1.841}, "volume_above_measured_percent": -0.1, "vCPU_hours": 0.7, "longest_run": "Our DFT code, PBEsol single point with band energies (34 atoms, 25 k-points, bands at 30 k-points): 33 s on 16 vCPUs (AMD EPYC)"}, {"method": "PBEsol", "program": "VASP 6.6.1", "values": {"formation energy": -1.862}, "volume_above_measured_percent": -0.4}, {"method": "revPBE", "program": "our DFT code", "values": {"formation energy": -1.637}, "volume_above_measured_percent": 14.3, "vCPU_hours": 1.0, "longest_run": "Our DFT code, revPBE relaxation (34 atoms, 25 k-points, 15 steps): 2.0 min on 16 vCPUs (Intel Xeon)"}, {"method": "RPBE", "program": "our DFT code", "values": {"formation energy": -1.629}, "volume_above_measured_percent": 21.0, "vCPU_hours": 1.2, "longest_run": "Our DFT code, RPBE relaxation (34 atoms, 25 k-points, 27 steps): 3.0 min on 16 vCPUs (AMD EPYC)"}], "GGAs with dispersion forces": [{"method": "BEEF-vdW", "program": "VASP 6.6.1", "values": {"formation energy": -1.829}, "volume_above_measured_percent": 8.2}, {"method": "optB86b-vdW", "program": "VASP 6.6.1", "values": {"formation energy": -1.941}, "volume_above_measured_percent": 0.8}, {"method": "optB88-vdW", "program": "VASP 6.6.1", "values": {"formation energy": -1.994}, "volume_above_measured_percent": 2.4}, {"method": "PBE+D3", "program": "our DFT code", "values": {"formation energy": -1.839}, "volume_above_measured_percent": 1.6, "vCPU_hours": 0.69, "longest_run": "Our DFT code, PBE+D3 relaxation (34 atoms, 25 k-points, 9 steps): 44 s on 16 vCPUs (AMD EPYC)"}, {"method": "rev-vdW-DF2", "program": "VASP 6.6.1", "values": {"formation energy": -1.928}, "volume_above_measured_percent": 1.2}, {"method": "revPBE+D3", "program": "our DFT code", "values": {"formation energy": -1.768}, "volume_above_measured_percent": 0.9, "vCPU_hours": 0.81, "longest_run": "Our DFT code, revPBE+D3 relaxation (34 atoms, 25 k-points, 11 steps): 78 s on 16 vCPUs (AMD EPYC)"}, {"method": "rVV10", "program": "VASP 6.6.1", "values": {"formation energy": -1.963}, "volume_above_measured_percent": 4.2}, {"method": "vdW-DF-cx", "program": "VASP 6.6.1", "values": {"formation energy": -1.889}, "volume_above_measured_percent": -0.8}, {"method": "vdW-DF2", "program": "VASP 6.6.1", "values": {"formation energy": -2.01}, "volume_above_measured_percent": 11.0}, {"method": "vdW-DF3-opt2", "program": "VASP 6.6.1", "values": {"formation energy": -1.962}, "volume_above_measured_percent": 0.4}], "meta-GGAs": [{"method": "LAK", "program": "VASP 6.6.1", "values": {"formation energy": -2.025}, "volume_above_measured_percent": 6.1}, {"method": "MS2", "program": "VASP 6.6.1", "values": {"formation energy": -1.887}, "volume_above_measured_percent": 1.4}, {"method": "revTPSS", "program": "VASP 6.6.1", "notes": ["In our tests this functional took one or more elements, which it isn't run on, to energies that seem too low by over 0.1 eV per atom. A compound could do the same."], "values": {"formation energy": -1.827}, "volume_above_measured_percent": 1.4}, {"method": "r²SCAN", "program": "our DFT code", "values": {"formation energy": -1.947}, "volume_above_measured_percent": 2.9}, {"method": "r²SCAN", "program": "VASP 6.6.1", "values": {"formation energy": -1.973}, "volume_above_measured_percent": 2.5}, {"method": "r²SCAN+D3", "program": "our DFT code", "values": {"formation energy": -1.985}, "volume_above_measured_percent": 0.7, "vCPU_hours": 0.64, "longest_run": "Our DFT code, r²SCAN+D3 single point with band energies (34 atoms, 25 k-points, bands at 48 k-points): 38 s on 16 vCPUs (Intel Xeon)"}, {"method": "r²SCAN+D4", "program": "our DFT code", "values": {"formation energy": -1.994}, "volume_above_measured_percent": 1.0, "vCPU_hours": 0.59, "longest_run": "Our DFT code, r²SCAN+D4 relaxation (34 atoms, 25 k-points, 10 steps): 38 s on 16 vCPUs (Intel Xeon)"}, {"method": "r²SCAN+rVV10", "program": "our DFT code", "values": {"formation energy": -2.006}, "volume_above_measured_percent": 0.2}, {"method": "SCAN", "program": "VASP 6.6.1", "values": {"formation energy": -1.983}, "volume_above_measured_percent": 1.5}, {"method": "r²SCAN+rVV10, corrected for spin–orbit coupling", "program": "our DFT code", "structure_from": "r²SCAN+rVV10", "spin_orbit_shift_from": {"formation energy": "r²SCAN+SOC in VASP"}, "values": {"formation energy": -1.993}}, {"method": "r²SCAN, corrected for spin–orbit coupling", "program": "our DFT code", "structure_from": "r²SCAN", "spin_orbit_shift_from": {"formation energy": "r²SCAN+SOC in VASP"}, "values": {"formation energy": -1.934}}], "hybrid functionals": [{"method": "B3LYP", "program": "our DFT code", "values": {"formation energy": -1.874}, "volume_above_measured_percent": 9.7, "vCPU_hours": 6.3, "longest_run": "Our DFT code, B3LYP relaxation (34 atoms, 9 k-points, 8 steps): 19 min on 16 vCPUs (AMD EPYC)"}, {"method": "HSE06", "program": "our DFT code", "values": {"formation energy": -1.808}, "volume_above_measured_percent": 4.3, "vCPU_hours": 5.7, "longest_run": "Our DFT code, HSE06 relaxation (34 atoms, 9 k-points, 7 steps): 11 min on 16 vCPUs (AMD EPYC)"}, {"method": "HSE06+D3", "program": "our DFT code", "values": {"formation energy": -1.874}, "volume_above_measured_percent": -2.0, "vCPU_hours": 3.5, "longest_run": "Our DFT code, HSE06+D3 relaxation (34 atoms, 9 k-points, 7 steps): 8.3 min on 16 vCPUs (AMD EPYC)"}, {"method": "HSEsol", "program": "our DFT code", "values": {"formation energy": -1.877}, "volume_above_measured_percent": -0.8, "vCPU_hours": 4.6, "longest_run": "Our DFT code, HSEsol relaxation (34 atoms, 9 k-points, 8 steps): 9.0 min on 16 vCPUs (AMD EPYC)"}, {"method": "PBE0", "program": "our DFT code", "values": {"formation energy": -1.826}, "volume_above_measured_percent": 3.9, "vCPU_hours": 4.8, "longest_run": "Our DFT code, PBE0 relaxation (34 atoms, 9 k-points, 6 steps): 13 min on 16 vCPUs (Intel Xeon)"}, {"method": "r²SCAN0", "program": "our DFT code", "values": {"formation energy": -1.938}, "volume_above_measured_percent": 1.5, "vCPU_hours": 6.8, "longest_run": "Our DFT code, r²SCAN0 relaxation (34 atoms, 9 k-points, 8 steps): 20 min on 16 vCPUs (Intel Xeon)"}, {"method": "r²SCANh", "program": "our DFT code", "values": {"formation energy": -1.943}, "volume_above_measured_percent": 2.3, "vCPU_hours": 4.9, "longest_run": "Our DFT code, r²SCANh relaxation (34 atoms, 9 k-points, 8 steps): 11 min on 16 vCPUs (AMD EPYC)"}, {"method": "HSE06, corrected for spin–orbit coupling", "program": "our DFT code", "structure_from": "HSE06", "spin_orbit_shift_from": {"formation energy": "r²SCAN+SOC in VASP"}, "values": {"formation energy": -1.795}}]}, "without_a_value": [{"methods": ["HSE06 in VASP"], "why": "Our set-up doesn't run it."}, {"methods": ["AM05 in VASP"], "why": "It ran, and gave no value of this that we count. Its report says: Elemental O couldn't be calculated in AM05, so there is no formation energy."}, {"methods": ["r²SCAN in ABINIT"]}, {"methods": ["r²SCAN-L in VASP"], "why": "Our set-up doesn't run it."}, {"methods": ["OFR2 in VASP"], "why": "Our set-up doesn't run it."}]}